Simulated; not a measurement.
{"formula": "MnSbSe2Br", "space_group": "Pnma", "property": "magnetic ground state among collinear orders", "method": {"name": "r²SCAN+rVV10", "program": "dft", "known_error": "On insulators without a U in our tests, it told rightly whether a magnet has a net moment or is an antiferromagnet in 124 of 135, missed measured ordered moments by 0.4 μB on average, and gave an order to 9 of 22 that really have none. Its competing phases and elements may have used one too. Put on one zero, their energies agreed within 0.13 meV per atom in nine of ten, but about one magnetic run in fifty ended in another state."}, "notes": ["The moments are spins alone, and a site's is that within a sphere whose radius is about 0.4 of its atom's shortest bond.", "The values with spin–orbit coupling rest on a further run, with no atom moved and the spins started along c. All the others leave it out.", "Without a U, the gap in r²SCAN+rVV10 of a compound with moments on an open d shell can be several times too narrow."], "caution": "Some of these results are doubtful; see the notes after them.", "structure": {"cell": {"a": 9.896, "b": 3.964, "c": 12.817}, "sites": [["Mn", "4c", 0.0032, 0.25, 0.2359], ["Sb", "4c", 0.3124, 0.25, 0.9621], ["Se", "4c", 0.0558, 0.25, 0.6168], ["Se", "4c", 0.2463, 0.25, 0.3219], ["Br", "4c", 0.4338, 0.25, 0.6108]], "relaxed_in": "r²SCAN+rVV10", "starting_structure": "a measured one from the Crystallography Open Database"}, "values": {"magnetic_order": "antiferromagnetic", "kind_of_order_is_decided_in_this_method": true, "net_moment_μB_per_formula_unit": 0.0, "site_moments_μB": {"Mn": [4.37, -4.37]}, "with_spin_orbit": {"sizes_of_spin_moments_μB": {"Mn": 4.37}}, "without_it_on_the_same_k_points": {"sizes_of_spin_moments_μB": {"Mn": 4.37}}, "list_of_orders": [{"order": "the ground state's order (spins opposed in all of the Mn–Mn pairs at 3.96 Å, all at 4.98 Å, none at 6.37 Å and half at 6.38 Å)", "energy_meV_per_magnetic_atom": -27}, {"order": "spins opposed in none of the Mn–Mn pairs at 3.96 Å, all at 4.98 Å, all at 6.37 Å and all at 6.38 Å", "energy_meV_per_magnetic_atom": -24}, {"order": "spins opposed in none of the Mn–Mn pairs at 3.96 Å, all at 4.98 Å, all at 6.37 Å and none at 6.38 Å", "energy_meV_per_magnetic_atom": -22}, {"order": "spins opposed in all of the Mn–Mn pairs at 3.96 Å, half at 4.98 Å, half at 6.37 Å and half at 6.38 Å", "energy_meV_per_magnetic_atom": -19.8}, {"order": "parallel spins", "energy_meV_per_magnetic_atom": 0}]}, "ground_state": {"method": "r²SCAN+rVV10", "program": "dft", "energy_above_hull_meV_per_atom": 0}, "notes_on_the_results": {"notes": ["By their coarse meshes of k-points, the list's energies can be several meV off.", "Spins are opposed in all of the Mn–Mn pairs at 3.96 Å and in all at 4.96 Å. The spins form (210) layers 1.6 Å apart, two up and two down.", "This is the lowest state found from 12 collinear starts. The list's distances and energies, per Mn, are from rougher runs with fewer k-points, on the structure relaxed from parallel spins. With the two compared states relaxed and with the full k-points, this state lies 28 meV per Mn below parallel spins. The list leaves out further states, from −19.7 up."]}}